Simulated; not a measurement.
{"formula": "As2O3", "space_group": "P2_1", "property": "one free layer's structure and bands, and the energy to peel it off the crystal", "of": {"layer": "kind 2 of 2"}, "method": {"name": "r²SCAN+rVV10, with HSE06 for the gap that is marked so", "program": "dft", "known_error": "In our tests its exfoliation energies lay within the wide scatter of measurements for three crystals and 35% under the one measurement for a fourth, the gaps of 11 monolayers were on average a fifth narrower than tunnelling spectra give on a substrate (which itself narrows them), and the ionisation energies of three dichalcogenides were within 0.15 eV of the usual values on a substrate, so that with the narrow gaps their affinities came out 0.4 to 0.6 eV too large, while wide-gap BN's ionisation energy was 1.5 eV too small. Those tests were all without HSE06."}, "notes": ["X lies along the layer's a, and Y along its b.", "The layer's values leave out spin–orbit coupling.", "The crystal has layers of more than one kind, which stay unlike when they are free, so the energies and the spacing are their means.", "The layer was relaxed with about 14 Å of vacuum between its images, keeping its symmetry, and wasn't tested for distortions or unstable vibrations. Its cell is converged to about 0.3% by its stress, with any steps made between relaxations in fixed cells.", "The space group and the ground state are the bulk crystal's, as are the sizes of the errors in the later notes, though their warnings about the method hold for the layer too.", "The remaining notes are on the crystal's structure and ground state.", "A crystal with this formula and space group has been made, but this one began from another, predicted structure, and needn't have the same arrangement of atoms.", "The gap in r²SCAN+rVV10 is typically 20 to 30% too narrow, by our tests."], "caution": "Some of these results are doubtful; see the notes after them.", "structure": {"free_layer": {"layer_group_in_its_standard_setting": "p2_111", "cell": {"a": 4.524, "b": 8.163, "gamma": 90.0}, "columns": ["element", "x", "y", "height_Å"], "atoms": [["As", 0.449, 0.4462, -1.057], ["As", 0.0489, 0.8835, -0.543], ["As", 0.5489, 0.1165, 0.543], ["As", 0.949, 0.5538, 1.057], ["O", 0.5903, 0.2448, -0.921], ["O", 0.7691, 0.5592, -0.555], ["O", 0.6684, 0.9355, -0.314], ["O", 0.1684, 0.0645, 0.314], ["O", 0.2691, 0.4408, 0.555], ["O", 0.0903, 0.7552, 0.921]], "relaxed_in": "r²SCAN+rVV10"}, "bulk_crystal": {"cell": {"a": 8.049, "b": 4.536, "c": 8.886, "beta": 101.8}, "sites": [["As", "2a", 0.0603, 0, 0.1257], ["As", "2a", 0.1342, 0.3475, 0.559], ["As", "2a", 0.3647, -0.0137, 0.9466], ["As", "2a", 0.4265, 0.4261, 0.3741], ["O", "2a", 0.0238, 0.3774, 0.0696], ["O", "2a", 0.0743, 0.7269, 0.5348], ["O", "2a", 0.2186, 0.3056, 0.3859], ["O", "2a", 0.281, -0.0229, 0.1199], ["O", "2a", 0.4274, 0.3662, 0.9584], ["O", "2a", 0.4552, 0.602, 0.5605]], "relaxed_in": "r²SCAN+rVV10", "starting_structure": "a calculated one from the Alexandria database"}}, "values": {"exfoliation_energy_meV_per_Å2": 17.6, "exfoliation_energy_meV_per_atom": 64, "layer_band_gap_eV": 4.38, "layer_gap_is_direct": null, "layer_least_direct_gap_eV": 4.41, "layer_least_direct_gap_at": "Y", "layer_band_gap_hse06_eV": 5.2, "layer_ionisation_energy_eV": 6.31, "layer_electron_affinity_eV": 1.93, "layer_magnetic_order": "none", "layer_thickness_between_outermost_nuclei_Å": 2.11, "layer_strain_when_freed_percent": {"least": -0.3, "greatest": 1.4}, "layer_spacing_in_the_crystal_Å": 4.35, "shortest_contact_between_layers_Å": 2.77}, "ground_state": {"method": "r²SCAN+rVV10", "program": "dft", "energy_above_hull_meV_per_atom": 8, "magnetic_order": "none"}, "notes_on_the_results": {"notes": ["The layer's gap comes out indirect, with its valence top at Γ and its conduction bottom at Y, but by under 0.1 eV, too little for the method to settle.", "In HSE06, by the DFT code, at the same positions and without spin–orbit coupling, the layer's gap is 5.20 eV, direct or nearly so. The crystal's gap in HSE06 is 4.61 eV.", "The shortest contact between the crystal's layers is As–O, which may be partly a chemical bond, unlike those in the van der Waals crystals of our tests.", "The remaining notes are on the crystal's structure and ground state.", "The crystal's relaxation moved far from the starting structure.", "The crystal lies 8 meV per atom above another structure of this formula, a measured one (COD 9009693) in space group P2_1/c."]}, "run_times": {"this_property": ["r²SCAN+rVV10 single point, 12 runs (20 atoms, 60 k-points): 6 to 15 s each on 16 vCPUs, summing to 1.9 min.", "r²SCAN+rVV10 single point, 4 runs (10 atoms, 15 k-points, cell with vacuum): 11 to 13 s each on 4 vCPUs, summing to 48 s.", "r²SCAN+rVV10 relaxation in a fixed cell, 8 runs (10 atoms, 15 k-points, cell with vacuum): from 8 s to 22 s (both of those: 6 steps) on 16 vCPUs, summing to 84 s.", "r²SCAN+rVV10 single point with band energies, 4 runs (10 atoms, 15 k-points, cell with vacuum): from 8 s (bands at 40 k-points) to 22 s (bands at 53 k-points) on 16 vCPUs, summing to 58 s.", "r²SCAN+rVV10 single point with band energies, 2 runs (10 atoms, 15 k-points, cell with vacuum): 15 s (bands at 10 k-points) and 17 s (bands at 15 k-points) on 4 vCPUs (AMD EPYC).", "HSE06 single point with band energies, 3 runs: from 10 s (10 atoms, 8 k-points, bands at 1 k-point, cell with vacuum) to 18 s (10 atoms, 8 k-points, bands at 2 k-points, cell with vacuum) on 16 vCPUs (AMD EPYC), summing to 46 s.", "Together these used 86 vCPU-minutes."]}}